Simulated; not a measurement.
{"formula": "ScHf2Pd3", "space_group": "Imma", "property": "plasma frequency and Fermi velocity", "method": {"name": "r²SCAN", "program": "The DFT code and BoltzTraP2 26.3.1", "known_error": "In our tests on 28 metals, its plasma frequencies missed the measured ones by 13% in the median and were mostly too high, most of all in the magnets Fe and FeSn, at 1.7 and 2.6 times the measured."}, "notes": ["BoltzTraP2 interpolated the bands from 2800 irreducible k-points. The sums over the Fermi surface are at 300 K, without spin–orbit coupling. The plasma frequency is Drude's, unscreened. All electrons are taken to have one mean free path λ, which isn't calculated. Correlations that make electrons heavier are left out."], "structure": {"cell": {"a": 4.622, "b": 6.716, "c": 14.142}, "sites": [["Sc", "4e", 0, 0.25, 0.1726], ["Hf", "4e", 0, 0.25, 0.4931], ["Hf", "4e", 0, 0.25, 0.8321], ["Pd", "4a", 0, 0, 0], ["Pd", "8h", 0, 0.0224, 0.6531]], "relaxed_in": "r²SCAN", "starting_structure": "a calculated one from the Alexandria database"}, "values": {"plasma_frequency_eV": 3.94, "rms_fermi_velocity_1e5_m_per_s": 3.72, "resistivity_times_mean_free_path_1e-16_ohm_m2": 12.8, "lowest_plasma_frequency_eV": 3.44, "highest_plasma_frequency_eV": 4.49, "resistivity_times_mean_free_path_along_best_axis_1e-16_ohm_m2": 9.83, "resistivity_times_mean_free_path_along_worst_axis_1e-16_ohm_m2": 17.1}, "ground_state": {"method": "r²SCAN", "program": "dft", "energy_above_hull_meV_per_atom": 55, "magnetic_order": "none"}, "notes_on_the_results": {"notes": ["The plasma frequency is 4.49 eV along b, 3.83 along a and 3.44 along c, with a root mean square of 3.94. On their own k-mesh, these sums have 0.79 states per eV and atom at the Fermi level.", "The resistivity times λ is 9.83 × 10⁻¹⁶ Ω m² along b, 13.7 along a and 17.1 along c, with a harmonic mean of 12.8."]}, "run_times": {"this_property": ["r²SCAN single point with band energies, 13 runs (12 atoms, 192 k-points): from 19 s (bands at 65 k-points) to 74 s (bands at 700 k-points) on 16 vCPUs (Intel Xeon), summing to 11 min.", "BoltzTraP2, band interpolation and Boltzmann transport, 5 runs (12 atoms): from 3 s (9 bands, 65 irreducible k-points) to 65 s (10 bands, 2,800 irreducible k-points) on 4 vCPUs (AMD EPYC), summing to 93 s.", "Together these used 3.1 vCPU-hours."]}}